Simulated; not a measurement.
{"formula": "ScTaFeRu", "space_group": "P4mm", "property": "plasma frequency and Fermi velocity", "method": {"name": "r²SCAN", "program": "The DFT code and BoltzTraP2 26.3.1", "known_error": "In our tests on 28 metals, its plasma frequencies missed the measured ones by 13% in the median and were mostly too high, most of all in the magnets Fe and FeSn, at 1.7 and 2.6 times the measured."}, "notes": ["BoltzTraP2 interpolated the bands from 2673 irreducible k-points. The sums over the Fermi surface are at 300 K, without spin–orbit coupling. The plasma frequency is Drude's, unscreened. All electrons are taken to have one mean free path λ, which isn't calculated. Correlations that make electrons heavier are left out.", "These are the figures of the magnetic order that is given, and can change much with that order.", "The remaining notes are on the crystal's structure and ground state.", "r²SCAN puts the magnetic metals Cr, Fe and Co too low in energy beside many of their compounds, so one that has been made can seem unstable, most of all where that element is among its competing phases.", "r²SCAN can give a metal moments that are too large, or that the real one lacks, and can choose the wrong order."], "caution": "The crystal's structure or ground state is in some doubt; see the notes after the results.", "structure": {"cell": {"a": 3.127, "c": 6.299}, "sites": [["Sc", "1a", 0, 0, 0], ["Ta", "1a", 0, 0, 0.4865], ["Fe", "1b", 0.5, 0.5, 0.2655], ["Ru", "1b", 0.5, 0.5, 0.732]], "relaxed_in": "r²SCAN", "starting_structure": "a calculated one from the Alexandria database"}, "values": {"plasma_frequency_eV": 3.44, "rms_fermi_velocity_1e5_m_per_s": 4.92, "resistivity_times_mean_free_path_1e-16_ohm_m2": 21.5, "lowest_plasma_frequency_eV": 2.88, "highest_plasma_frequency_eV": 3.69, "resistivity_times_mean_free_path_along_best_axis_1e-16_ohm_m2": 18.7, "resistivity_times_mean_free_path_along_worst_axis_1e-16_ohm_m2": 30.5}, "ground_state": {"method": "r²SCAN", "program": "dft", "energy_above_hull_meV_per_atom": 58, "magnetic_order": "antiferromagnetic", "kind_of_order_is_decided_in_this_method": false}, "notes_on_the_results": {"notes": ["The plasma frequency is 3.69 eV in the ab plane and 2.88 along c, with a root mean square of 3.44. On their own k-mesh, these sums have 0.29 states per eV and atom at the Fermi level.", "The resistivity times λ is 18.7 × 10⁻¹⁶ Ω m² in the ab plane and 30.5 along c, with a harmonic mean of 21.5.", "The remaining notes are on the crystal's structure and ground state.", "The magnetic order is undecided, since the lowest states are too close to rank with confidence."]}, "run_times": {"this_property": ["r²SCAN single point with band energies, 13 runs (8 atoms, 1,728 k-points, spin-polarised): from 25 s (bands at 77 k-points) to 59 s (bands at 668 k-points) on 16 vCPUs, summing to 9.1 min.", "BoltzTraP2, band interpolation and Boltzmann transport, 5 runs (8 atoms, 12 bands): from 7 s (77 irreducible k-points) to 61 s (2,673 irreducible k-points) on 4 vCPUs (AMD EPYC), summing to 94 s.", "Together these used 2.5 vCPU-hours."]}}